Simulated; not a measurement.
{"formula": "C10H5Cl4NS2", "space_group": "P2_1", "property": "orbital make-up of the electronic states", "method": {"name": "r²SCAN+rVV10, with Löwdin's projections of the states", "program": "our DFT code", "known_error": "In our tests on 61 crystals, our DFT code and VASP agreed within 0.05 eV on a centre and 1 point on a share nine times in ten, but another choice of orbitals often changes a share by 10 to 60% of itself, and typically moves a centre by 0.1 eV, or by 0.3 for an early metal's d and 0.7 for a metal's p."}, "notes": ["Our DFT code projects the states on free atoms' orbitals, made orthogonal by Löwdin's method, and our own script averages over energy, so counts and shares are approximate.", "A shell's centre is the mean energy of the middle 80% of its filled states, over all its element's atoms, and its marks are the means around their 10% and 90% points. Its count includes its share of the bonds, so a formally empty shell has one too.", "Energies are from the valence-band top, and states are counted down to −12 eV. A shell may have gaps between its marks, so its centre is a mean and needn't be a level. Weight in a distant band can pull a mark far out, and the centre too.", "The shares of the highest filled and the lowest empty state are means over any states that are degenerate with them. Those within 0.3 eV can differ, since a flatter band nearby can outweigh that state.", "The rest of the states lies in shells that aren't named, such as most elements' outer s, or in no orbital, as between the atoms.", "The remaining notes are on the crystal's structure and ground state.", "In a crystal of molecules, the gap in r²SCAN+rVV10 was typically 35 to 45% narrower than by G₀W₀ in our tests."], "caution": "Some of these results are doubtful; see the notes after them.", "values": {"filled_shells": {"C 2p": {"electrons_per_atom": 2.7, "centre_eV": -5.09, "lower_mark_eV": -9.5, "upper_mark_eV": -1.1}, "H 1s": {"electrons_per_atom": 0.7, "centre_eV": -6.17, "lower_mark_eV": -10.1, "upper_mark_eV": -3.4}, "N 2p": {"electrons_per_atom": 3.5, "centre_eV": -3.82, "lower_mark_eV": -9.1, "upper_mark_eV": -1.4}, "S 3p": {"electrons_per_atom": 3.8, "centre_eV": -3.48, "lower_mark_eV": -7.9, "upper_mark_eV": -0.9}, "Cl 3p": {"electrons_per_atom": 5.0, "centre_eV": -3.43, "lower_mark_eV": -7.1, "upper_mark_eV": -1.8}}, "shares_within_0.3_eV_of_the_valence_band_top_percent": {"C 2p": 77, "Cl 3p": 11, "S 3p": 9, "N 2p": 1, "the rest": 2}, "shares_within_0.3_eV_of_the_conduction_band_bottom_percent": {"C 2p": 26, "S 3p": 21, "Cl 3p": 16, "N 2p": 11, "the rest": 26}, "shares_of_the_highest_filled_state_percent": {"C 2p": 79, "Cl 3p": 13, "S 3p": 5, "N 2p": 1, "the rest": 2}, "shares_of_the_lowest_empty_state_percent": {"C 2p": 26, "S 3p": 20, "Cl 3p": 17, "N 2p": 11, "the rest": 26}}, "structure": {"cell": {"a": 10.168, "b": 6.011, "c": 10.559, "beta": 101.89}, "sites": [["C", "2a", 0.0636, 0, 0.37], ["C", "2a", 0.0686, 0.491, 0.7166], ["C", "2a", 0.1179, 0.8149, 0.4427], ["C", "2a", 0.1382, 0.1972, 0.382], ["C", "2a", 0.1472, 0.3028, 0.7471], ["C", "2a", 0.2407, 0.6408, 0.8502], ["C", "2a", 0.2431, 0.8255, 0.5247], ["C", "2a", 0.2631, 0.2104, 0.4643], ["C", "2a", 0.2585, 0.8753, 0.0779], ["C", "2a", 0.3146, 0.0237, 0.535], ["H", "2a", 0.0617, 0.6609, 0.4369], ["H", "2a", 0.0974, 0.3397, 0.3242], ["H", "2a", 0.1261, 0.133, 0.7154], ["H", "2a", 0.2844, 0.6825, 0.5817], ["H", "2a", 0.3215, 0.362, 0.4719], ["N", "2a", 0.1238, 0.6818, 0.7754], ["S", "2a", 0.2915, 0.3669, 0.8523], ["S", "2a", 0.3453, 0.8351, 0.9437], ["Cl", "2a", 0.1003, 1.009, 0.0304], ["Cl", "2a", 0.2328, 0.618, 0.1538], ["Cl", "2a", 0.3695, 0.0494, 0.1871], ["Cl", "2a", 0.47, 0.0395, 0.6399]], "relaxed_in": "r²SCAN+rVV10", "starting_structure": "a measured one from the Crystallography Open Database"}, "ground_state": {"method": "r²SCAN+rVV10", "program": "our DFT code", "energy_above_hull_meV_per_atom": 298, "magnetic_order": "none"}, "notes_on_the_results": {"notes": ["What a shell has below the lowest energy that is counted, as in the 2s bands of N, O and F, is left out, so its count can be short. That limit may run through a band here, so the marks and centres of H 1s may depend on it.", "The remaining notes are on the crystal's structure and ground state.", "Its volume ends 6% smaller than in the measured structure from which it began. The calculation leaves out thermal and zero-point expansion."]}, "run_times": {"this_property": ["Our DFT code, r²SCAN+rVV10 single point with density of states (44 atoms, 36 k-points, 324-point k-mesh for the density of states): 3.7 min on 16 vCPUs (Intel Xeon)."]}}